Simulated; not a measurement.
{"formula": "LaCeY2N4", "space_group": "P2/m", "property": "electric field gradients and quadrupole couplings", "method": {"name": "r²SCAN", "program": "dft", "known_error": "In our tests on 74 crystals, none a known magnet or with a U, 83 quadrupole couplings lay typically 10% from the measured ones, but small ones can be far off, and in four salts with nearly degenerate d orbitals Fe's Mössbauer splittings were mostly 1.6 to 3 times too large."}, "notes": ["The gradients are for atoms at rest. Vzz is the tensor's principal value of largest size. A coupling is the size of eQVzz/h, for the isotope's tabulated quadrupole moment Q (Stone, IAEA, INDC(NDS)-0833, 2021). A site's number counts its element's sites in the structure's order.", "Spin–orbit coupling is left out, which can move the gradients at and beside Ce. In our tests it moved some heavy elements' by next to nothing, and Bi's in Bi₂Se₃ by over half.", "The gradients are those of the magnetic state, whose order, uneven filling of the orbitals or slight distortion can give a site a gradient or an asymmetry that the structure's symmetry forbids. Where it makes a site's atoms differ, the largest is given. An NQR line leaves out the hyperfine field of that order, which would split it.", "The remaining notes are on the crystal's structure and ground state.", "r²SCAN leaves the 4f electron of trivalent Ce at the Fermi level, which can make an insulator a metal. A partly filled 4f shell has several states in r²SCAN, and a calculation can end in one that is up to 0.1 eV per atom above the lowest.", "r²SCAN can give a metal moments that are too large, or that the real one lacks, and can choose the wrong order."], "caution": "Some of these results are doubtful; see the notes after them.", "structure": {"cell": {"a": 6.191, "b": 3.56, "c": 6.173, "beta": 109.31}, "sites": [["La", "1a", 0, 0, 0], ["Ce", "1f", 0, 0.5, 0.5], ["Y", "1e", 0.5, 0.5, 0], ["Y", "1g", 0.5, 0, 0.5], ["N", "2m", 0.2588, 0, 0.747], ["N", "2n", 0.2615, 0.5, 0.2614]], "relaxed_in": "r²SCAN", "starting_structure": "a calculated one from the Alexandria database"}, "values": {"sites": {"La": {"Vzz_1e21_V_per_m2": -4.16, "asymmetry": 0.71, "isotope": "139La", "quadrupole_coupling_size_MHz": 20.7, "highest_NQR_line_MHz": 4.2}, "Ce": {"Vzz_1e21_V_per_m2": null}, "Y1": {"Vzz_1e21_V_per_m2": 1.69, "asymmetry": 0.73}, "Y2": {"Vzz_1e21_V_per_m2": -1.22, "asymmetry": 0.76}, "N1": {"Vzz_1e21_V_per_m2": -0.57, "asymmetry": 0.28, "Vzz_axis": "along its bonds to La and Y", "isotope": "14N", "quadrupole_coupling_size_MHz": 0.284, "highest_NQR_line_MHz": 0.233}, "N2": {"Vzz_1e21_V_per_m2": 0.56, "asymmetry": 0.04, "Vzz_axis": "along its bonds to Ce and Y", "isotope": "14N", "quadrupole_coupling_size_MHz": 0.275, "highest_NQR_line_MHz": 0.209}}}, "ground_state": {"method": "r²SCAN", "program": "dft", "energy_above_hull_meV_per_atom": 38, "magnetic_order": "antiferromagnetic", "kind_of_order_is_decided_in_this_method": false}, "notes_on_the_results": {"notes": ["In 10²¹ V/m², Vzz comes out as −4.76 (asymmetry 0.66) at Ce. That isn't given as a value, since the f shell may be partly filled, and this calculation can't be relied on for which of its orbitals are filled.", "By Löwdin's projections, N1's p orbital along the axis of Vzz holds 1.41 electrons, and the two across it 1.39 each on average; N2's p orbital along the axis of Vzz holds 1.39 electrons, and the two across it 1.41 each on average. These counts move charge from anions to cations, so they compare only between sites with like neighbours, and to about 0.03 electron. In our tests an imbalance of under 0.2 electron followed the gradient poorly.", "At La, Y1 and Y2, a coarser mesh of k-points may change the gradient by up to a quarter, or by 0.04 × 10²¹ V/m² where it is small.", "The remaining notes are on the crystal's structure and ground state.", "The magnetic order is undecided, since the lowest states are too close to rank with confidence."]}, "run_times": {"this_property": ["r²SCAN single point with electric field gradients, 2 runs (16 atoms, spin-polarised): 2.1 min (336 k-points) and 3.8 min (720 k-points) on 16 vCPUs (Intel Xeon).", "r²SCAN single point (16 atoms, 336 k-points, spin-polarised): 2.2 min on 16 vCPUs (Intel Xeon).", "Together these used 2.2 vCPU-hours."]}}